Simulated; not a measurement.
{"formula": "NaCuPO4", "space_group": "P2_12_12_1", "property": "magnetic ordering temperature, exchange couplings and magnons", "method": {"name": "r²SCAN+U (U = 3 eV on Cu) fit to collinear orders' energies, with a classical Monte Carlo", "program": "The DFT code and UppASD 6.0.2", "known_error": "Our tests had too few crystals with such spins to give its error."}, "notes": ["The couplings are from the energies of collinear orders, with the relaxed crystal held. 15 runs were made, in cells of up to 56 atoms. The k-meshes have 16 to 36 points.", "The magnons are from linear spin-wave theory without anisotropy.", "Without a U, this fit gave KCuF₃ five times its measured temperature, so with spins on Cu its temperatures may be far too high.", "The Curie–Weiss temperature is much rougher than an ordering temperature, and can have the wrong sign where couplings compete.", "A coupling's neighbours are the number of such pairs that an atom of its first site has, on average.", "With the same couplings, quantum spins S would have mean-field and Curie–Weiss temperatures (S + 1)/S times as large as these classical ones.", "With a U the couplings and magnons may still be too strong. Classical spins order too low, which can hide that in the temperature.", "The remaining notes are on the crystal's structure and ground state.", "A real form can lie above another if it is made at high pressure or temperature. DFT can also misrank two forms, as r²SCAN puts rutile above anatase, and hcp Co above bcc.", "In our tests on ten oxides and oxychlorides of divalent Cu, the gap in r²SCAN with a U missed measured ones by 0.4 eV on average, and was from 1.0 too narrow to 0.4 too wide.", "r²SCAN+U can choose the wrong magnetic order, or give one to a crystal that really has none."], "values": {"neel_temperature_K": 19, "mean_field_temperature_K": 27, "curie_weiss_temperature_K": -15, "model_keeps_the_order": true, "magnon_bandwidth_meV": 15, "fastest_magnon_speed_km_per_s": 5.4, "slowest_magnon_speed_km_per_s": 3.8, "mean_spins_with_what_they_induce_μB": {"Cu": 1.0}, "chief_couplings": [{"pair": "Cu–Cu", "distance_Å": 3.67, "neighbours": 2, "spins": "opposed", "J_meV": -1.29}, {"pair": "Cu–Cu", "distance_Å": 4.78, "neighbours": 2, "spins": "parallel", "J_meV": 0.17}, {"pair": "Cu–Cu", "distance_Å": 5.18, "neighbours": 2, "spins": "opposed", "J_meV": 0.08}, {"pair": "Cu–Cu", "distance_Å": 5.39, "neighbours": 2, "spins": "opposed", "J_meV": -1.49}, {"pair": "Cu–Cu", "distance_Å": 5.5, "neighbours": 2, "spins": "parallel", "J_meV": 0.37}, {"pair": "Cu–Cu", "distance_Å": 5.5, "neighbours": 2, "spins": "parallel", "J_meV": 0.22}]}, "structure": {"cell": {"a": 4.784, "b": 7.165, "c": 9.72}, "sites": [["Na", "4a", 0.0184, 0.2308, 0.1875], ["Cu", "4a", -0.0016, 0.0649, 0.5432], ["P", "4a", 0.0679, 0.9763, 0.8666], ["O", "4a", 0.1676, 0.034, 0.7224], ["O", "4a", 0.2002, 0.7811, 0.8962], ["O", "4a", 0.2108, 0.1091, 0.971], ["O", "4a", 0.2485, 0.5216, 0.1227]], "relaxed_in": "r²SCAN+U (U = 3 eV on Cu)", "starting_structure": "a calculated one from the Materials Project"}, "ground_state": {"method": "r²SCAN+U", "program": "dft", "energy_above_hull_meV_per_atom": 7, "magnetic_order": "antiferromagnetic"}, "notes_on_the_results": {"notes": ["They are fitted to E = −Σ J e·e over pairs of unit vectors, so a positive J favours parallel spins. There are 7 couplings, out to 6.7 Å, which take in those of longer bonds. Of the couplings, 1 is too small to tell from none, and taken as none. The fit misses the energies by 0.01 meV per spin, where those energies span 5.4 meV per spin.", "All of one atom's couplings add up to: Cu +6.93 meV. In such a sum each counts as positive where it favours this order. In the model, parallel spins lie 5.4 meV per spin above this order, with the structure held.", "In the model this order is stable against every small turn, so no spiral, canting or other order lies lower.", "The remaining notes are on the crystal's structure and ground state.", "The crystal lies 7 meV per atom above another structure of this formula, a measured one (COD 2001497) in space group P2_1/c."]}, "run_times": {"this_property": ["r²SCAN+U single point, 14 runs (spin-polarised): from 18 s (28 atoms, 36 k-points) to 40 s (56 atoms, 16 k-points) on 16 vCPUs (AMD EPYC), summing to 7.0 min.", "r²SCAN+U single point (28 atoms, 36 k-points, spin-polarised): 49 s on 4 vCPUs (AMD EPYC).", "UppASD, classical Heisenberg Monte Carlo temperature scan with the model's ground state and spin waves (4 spins and 24 couplings per cell, supercells of some thousands of spins): 24 s on 16 vCPUs (Intel Xeon).", "Together these used 2.0 vCPU-hours."]}}